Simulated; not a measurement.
{"formula": "CsPbCl3", "space_group": "Pnma", "property": "infrared spectrum", "method": {"name": "r²SCAN+rVV10, from the harmonic vibrations at Γ and the Born charges, with the response to a field in r²SCAN", "program": "dft", "known_error": "In our tests of r²SCAN on 200 measured infrared and Raman lines of 41 crystals, half of the frequencies were within 1.6% and nine in ten within 7%, soft ones worst, but no intensity was compared with a measurement."}, "notes": ["By symmetry, the optical modes are 7Ag + 5B1g + 7B2g + 5B3g, seen in Raman spectra alone; 9B1u + 7B2u + 9B3u, seen in infrared spectra alone; and 8Au, seen in neither.", "Only a few kinds of bond are examined in naming a mode's motion, so it may also stretch others.", "The lines are at their harmonic, transverse frequencies. Stability away from Γ wasn't calculated. Intensities are areas, averaged over directions and for a mole of the formula as it's written. A relative one has the largest as 100, and is null where symmetry forbids the line. Brackets give the direction of the field that is absorbed. Only the main shares of the kinetic energy are given.", "The values leave out spin–orbit coupling.", "The remaining notes are on the crystal's structure and ground state.", "Without spin–orbit coupling, the gap in r²SCAN+rVV10 of a halide of Tl or Pb is typically about 10% too narrow.", "With spin–orbit coupling a gap in r²SCAN+rVV10 is usually too narrow, so it needn't be nearer the real one than the gap without."], "caution": "Some of these results are doubtful; see the notes after them.", "structure": {"cell": {"a": 8.013, "b": 11.23, "c": 7.682}, "sites": [["Cs", "4c", 0.0592, 0.25, 0.4824], ["Pb", "4a", 0, 0, 0], ["Cl", "4c", 0.4925, 0.25, 0.5655], ["Cl", "8d", 0.2011, 0.5343, 0.6971]], "relaxed_in": "r²SCAN+rVV10", "starting_structure": "a calculated one from the Open Quantum Materials Database"}, "values": {"infrared_active_lines": 25, "strongest_line_cm-1": 111, "its_intensity_km_per_mol": 289, "total_intensity_km_per_mol": 1308, "highest_polar_longitudinal_frequency_cm-1": 221, "lines": [{"frequency_cm-1": 27, "symmetry": "Au", "relative_intensity": null, "raman_active": false, "kinetic_energy": "Pb 60%, Cl 21%, Cs 18%"}, {"frequency_cm-1": 31, "symmetry": "B2u (∥ b)", "relative_intensity": 0, "raman_active": false, "kinetic_energy": "Pb 82%, Cl 18%"}, {"frequency_cm-1": 32, "symmetry": "B1u (∥ c)", "relative_intensity": 0, "raman_active": false, "kinetic_energy": "Cs 60%, Cl 23%, Pb 17%"}, {"frequency_cm-1": 33, "symmetry": "Ag", "relative_intensity": null, "raman_active": true, "kinetic_energy": "Cs 88%"}, {"frequency_cm-1": 33, "symmetry": "B3u (∥ a)", "relative_intensity": 0, "raman_active": false, "kinetic_energy": "Cs 69%, Pb 16%, Cl 15%"}, {"frequency_cm-1": 35, "symmetry": "Au", "relative_intensity": null, "raman_active": false, "kinetic_energy": "Pb 69%, Cl 16%"}, {"frequency_cm-1": 37, "symmetry": "B2g", "relative_intensity": null, "raman_active": true, "kinetic_energy": "Cs 92%"}, {"frequency_cm-1": 37, "symmetry": "Au", "relative_intensity": null, "raman_active": false, "kinetic_energy": "Cs 51%, Pb 34%"}, {"frequency_cm-1": 44, "symmetry": "B1u (∥ c)", "relative_intensity": 0, "raman_active": false, "kinetic_energy": "Cs 55%, Pb 36%"}, {"frequency_cm-1": 45, "symmetry": "Ag", "relative_intensity": null, "raman_active": true, "kinetic_energy": "Cl 80%, Cs 20%", "motion": "stretches Cs–Cl"}, {"frequency_cm-1": 46, "symmetry": "B2u (∥ b)", "relative_intensity": 0, "raman_active": false, "kinetic_energy": "Cs 51%, Pb 39%"}, {"frequency_cm-1": 47, "symmetry": "B3u (∥ a)", "relative_intensity": 0, "raman_active": false, "kinetic_energy": "Cs 48%, Pb 42%"}, {"frequency_cm-1": 49, "symmetry": "B3g", "relative_intensity": null, "raman_active": true, "kinetic_energy": "Cs 97%"}, {"frequency_cm-1": 51, "symmetry": "B1g", "relative_intensity": null, "raman_active": true, "kinetic_energy": "Cs 69%, Cl 31%"}, {"frequency_cm-1": 51, "symmetry": "Ag", "relative_intensity": null, "raman_active": true, "kinetic_energy": "Cs 73%, Cl 27%"}, {"frequency_cm-1": 53, "symmetry": "B2g", "relative_intensity": null, "raman_active": true, "kinetic_energy": "Cs 89%"}, {"frequency_cm-1": 56, "symmetry": "B2g", "relative_intensity": null, "raman_active": true, "kinetic_energy": "Cl 93%", "motion": "stretches Cs–Cl"}, {"frequency_cm-1": 57, "symmetry": "B1g", "relative_intensity": null, "raman_active": true, "kinetic_energy": "Cl 83%, Cs 17%", "motion": "stretches Cs–Cl"}, {"frequency_cm-1": 58, "symmetry": "Au", "relative_intensity": null, "raman_active": false, "kinetic_energy": "Cl 92%", "motion": "stretches Cs–Cl"}, {"frequency_cm-1": 60, "symmetry": "B3u (∥ a)", "relative_intensity": 2, "raman_active": false, "kinetic_energy": "Cl 56%, Pb 37%", "motion": "stretches Cs–Cl"}, {"frequency_cm-1": 61, "symmetry": "B1u (∥ c)", "relative_intensity": 2, "raman_active": false, "kinetic_energy": "Cl 93%", "motion": "stretches Cs–Cl"}, {"frequency_cm-1": 65, "symmetry": "B2u (∥ b)", "relative_intensity": 4, "raman_active": false, "kinetic_energy": "Cl 87%", "motion": "stretches Cs–Cl"}, {"frequency_cm-1": 70, "symmetry": "B3u (∥ a)", "relative_intensity": 0, "raman_active": false, "kinetic_energy": "Cl 98%", "motion": "stretches Cs–Cl"}, {"frequency_cm-1": 71, "symmetry": "B1u (∥ c)", "relative_intensity": 7, "raman_active": false, "kinetic_energy": "Cl 73%", "motion": "stretches Cs–Cl"}, {"frequency_cm-1": 75, "symmetry": "Ag", "relative_intensity": null, "raman_active": true, "kinetic_energy": "Cl 99%", "motion": "stretches Cs–Cl"}, {"frequency_cm-1": 76, "symmetry": "B3g", "relative_intensity": null, "raman_active": true, "kinetic_energy": "Cl 100%", "motion": "stretches Cs–Cl"}, {"frequency_cm-1": 78, "symmetry": "Au", "relative_intensity": null, "raman_active": false, "kinetic_energy": "Pb 51%, Cl 39%"}, {"frequency_cm-1": 80, "symmetry": "B2u (∥ b)", "relative_intensity": 8, "raman_active": false, "kinetic_energy": "Pb 54%, Cl 30%, Cs 16%", "motion": "stretches Cs–Cl"}, {"frequency_cm-1": 81, "symmetry": "B3u (∥ a)", "relative_intensity": 1, "raman_active": false, "kinetic_energy": "Pb 39%, Cl 31%, Cs 30%"}, {"frequency_cm-1": 81, "symmetry": "B1u (∥ c)", "relative_intensity": 7, "raman_active": false, "kinetic_energy": "Pb 44%, Cl 36%, Cs 20%", "motion": "stretches Cs–Cl"}, {"frequency_cm-1": 85, "symmetry": "B2g", "relative_intensity": null, "raman_active": true, "kinetic_energy": "Cl 95%", "motion": "stretches Cs–Cl"}, {"frequency_cm-1": 87, "symmetry": "B3u (∥ a)", "relative_intensity": 13, "raman_active": false, "kinetic_energy": "Cl 75%", "motion": "stretches Cs–Cl"}, {"frequency_cm-1": 92, "symmetry": "B1u (∥ c)", "relative_intensity": 5, "raman_active": false, "kinetic_energy": "Cl 66%, Pb 24%"}, {"frequency_cm-1": 95, "symmetry": "Ag", "relative_intensity": null, "raman_active": true, "kinetic_energy": "Cl 86%", "motion": "stretches Cs–Cl"}, {"frequency_cm-1": 101, "symmetry": "B1g", "relative_intensity": null, "raman_active": true, "kinetic_energy": "Cl 86%", "motion": "stretches Cs–Cl"}, {"frequency_cm-1": 103, "symmetry": "B1u (∥ c)", "relative_intensity": 0, "raman_active": false, "kinetic_energy": "Pb 57%, Cl 39%"}, {"frequency_cm-1": 106, "symmetry": "Au", "relative_intensity": null, "raman_active": false, "kinetic_energy": "Cl 71%, Pb 24%"}, {"frequency_cm-1": 106, "symmetry": "B2g", "relative_intensity": null, "raman_active": true, "kinetic_energy": "Cl 95%", "motion": "stretches Cs–Cl"}, {"frequency_cm-1": 107, "symmetry": "B1u (∥ c)", "relative_intensity": 39, "raman_active": false, "kinetic_energy": "Cl 77%, Pb 21%"}, {"frequency_cm-1": 108, "symmetry": "B3u (∥ a)", "relative_intensity": 34, "raman_active": false, "kinetic_energy": "Cl 60%, Pb 39%"}, {"frequency_cm-1": 108, "symmetry": "B2u (∥ b)", "relative_intensity": 38, "raman_active": false, "kinetic_energy": "Cl 74%, Pb 24%"}, {"frequency_cm-1": 109, "symmetry": "B2u (∥ b)", "relative_intensity": 16, "raman_active": false, "kinetic_energy": "Cl 81%, Pb 19%"}, {"frequency_cm-1": 110, "symmetry": "Ag", "relative_intensity": null, "raman_active": true, "kinetic_energy": "Cl 96%", "motion": "stretches Cs–Cl"}, {"frequency_cm-1": 110, "symmetry": "Au", "relative_intensity": null, "raman_active": false, "kinetic_energy": "Cl 83%, Pb 17%"}, {"frequency_cm-1": 111, "symmetry": "B3u (∥ a)", "relative_intensity": 100, "raman_active": false, "kinetic_energy": "Cl 73%, Pb 27%"}, {"frequency_cm-1": 112, "symmetry": "Au", "relative_intensity": null, "raman_active": false, "kinetic_energy": "Cl 64%, Pb 35%"}, {"frequency_cm-1": 113, "symmetry": "B2u (∥ b)", "relative_intensity": 89, "raman_active": false, "kinetic_energy": "Cl 75%, Pb 24%"}, {"frequency_cm-1": 114, "symmetry": "B1u (∥ c)", "relative_intensity": 81, "raman_active": false, "kinetic_energy": "Cl 60%, Pb 39%"}, {"frequency_cm-1": 115, "symmetry": "B3g", "relative_intensity": null, "raman_active": true, "kinetic_energy": "Cl 98%", "motion": "stretches Cs–Cl"}, {"frequency_cm-1": 121, "symmetry": "B2g", "relative_intensity": null, "raman_active": true, "kinetic_energy": "Cl 97%", "motion": "stretches Cs–Cl"}, {"frequency_cm-1": 128, "symmetry": "B3u (∥ a)", "relative_intensity": 2, "raman_active": false, "kinetic_energy": "Cl 57%, Pb 41%"}, {"frequency_cm-1": 203, "symmetry": "B1g", "relative_intensity": null, "raman_active": true, "kinetic_energy": "Cl 100%"}, {"frequency_cm-1": 204, "symmetry": "Ag", "relative_intensity": null, "raman_active": true, "kinetic_energy": "Cl 100%"}, {"frequency_cm-1": 205, "symmetry": "B3g", "relative_intensity": null, "raman_active": true, "kinetic_energy": "Cl 100%"}, {"frequency_cm-1": 237, "symmetry": "B1g", "relative_intensity": null, "raman_active": true, "kinetic_energy": "Cl 100%"}, {"frequency_cm-1": 243, "symmetry": "B2g", "relative_intensity": null, "raman_active": true, "kinetic_energy": "Cl 100%"}, {"frequency_cm-1": 251, "symmetry": "B3g", "relative_intensity": null, "raman_active": true, "kinetic_energy": "Cl 100%"}]}, "ground_state": {"method": "r²SCAN+rVV10", "program": "dft", "energy_above_hull_meV_per_atom": 10, "magnetic_order": "none"}, "notes_on_the_results": {"notes": ["The second strongest line, at 113 cm⁻¹, is 89% as strong as the strongest, so a small error could make them change places.", "The Born charges, as means over directions and each element's atoms, are 1.28 for Cs, 3.72 for Pb and −1.67 for Cl. A line's dipole needn't follow from the mean Born charges, since their principal values run from −3.51 to −0.72 for Cl."]}, "run_times": {"this_property": ["r²SCAN+rVV10 finite-difference Γ-point phonons with their ground state (20 atoms, 24 k-points): 2.5 min on 16 vCPUs (Intel Xeon).", "r²SCAN DFPT permittivity and Born charges with their ground state (20 atoms, 24 k-points, 100-point k-mesh for the density and further k-points of its own for the field's response): 71 s on 16 vCPUs (AMD EPYC).", "Together these used 58 vCPU-minutes."]}}